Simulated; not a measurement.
{"formula": "C28H24N2O4S2", "space_group": "P-1", "property": "refractive index and optical absorption", "method": {"name": "r²SCAN+rVV10 by independent particles, moved to HSE06's gap, without excitons, local fields, phonons or spin–orbit coupling", "program": "dft", "known_error": "In our tests on three crystals of molecules or rare-gas atoms the refractive index was 6 to 9% too high, partly because their relaxed cells are denser than the measured ones."}, "notes": ["Local fields, which are strong in a molecule or a molecular ion, would lower the index most along its bonds, and can halve the birefringence, though they hardly changed a carbonate's.", "The onsets rest on HSE06's gap, which is too narrow in such crystals, and leave out excitons, which lower a real edge and so take back much of that error, or reverse it. In our two tests, that gap lay 0.3 and 0.4 eV above the measured edge of absorption.", "Coordinates of k are in the reciprocal axes of the conventional cell.", "The remaining notes are on the crystal's structure and ground state.", "In a crystal of molecules, the gap in r²SCAN+rVV10 was typically 35 to 45% narrower than by G₀W₀ in our tests."], "structure": {"cell": {"a": 7.917, "b": 8.645, "c": 9.167, "alpha": 80.44, "beta": 85.74, "gamma": 73.26}, "sites": [["C", "2i", 0.0133, 0.427, 0.0197], ["C", "2i", 0.0441, 0.2589, 0.0722], ["C", "2i", 0.0639, 0.9719, 0.8211], ["C", "2i", 0.0978, 0.8085, 0.8841], ["C", "2i", 0.1085, 0.9306, 0.1962], ["C", "2i", 0.2174, 0.1565, 0.0856], ["C", "2i", 0.1944, 0.2128, 0.4612], ["C", "2i", 0.2153, 0.4947, 0.4801], ["C", "2i", 0.249, 0.9943, 0.1474], ["C", "2i", 0.2528, 0.3286, 0.5367], ["C", "2i", 0.2688, 0.602, 0.5513], ["C", "2i", 0.3481, 0.2708, 0.6668], ["C", "2i", 0.3614, 0.5412, 0.6811], ["C", "2i", 0.4015, 0.3757, 0.7397], ["H", "2i", 0.1332, 0.8025, 0.2428], ["H", "2i", 0.096, 0.165, 0.5296], ["H", "2i", 0.1736, 0.0225, 0.7902], ["H", "2i", 0.1369, 0.272, 0.3549], ["H", "2i", 0.1442, 0.5395, 0.3779], ["H", "2i", 0.242, 0.7306, 0.5065], ["H", "2i", 0.2832, 0.6087, 0.9899], ["H", "2i", 0.3251, 0.2092, 0.0516], ["H", "2i", 0.3055, 0.1081, 0.4432], ["H", "2i", 0.3833, 0.9178, 0.1576], ["H", "2i", 0.3823, 0.1409, 0.7086], ["H", "2i", 0.4752, 0.332, 0.8405], ["O", "2i", 0.4151, 0.8243, 0.685], ["O", "2i", 0.4167, 0.4183, 0.144], ["N", "2i", 0.2725, 0.7117, 0.9139], ["S", "2i", 0.4237, 0.6726, 0.7796]], "relaxed_in": "r²SCAN+rVV10", "starting_structure": "a measured one from the Crystallography Open Database"}, "values": {"refractive_index_at_long_wavelengths": 1.85, "electronic_permittivity": 3.41, "refractive_index_at_589_nm": 1.93, "refractive_index_at_589_nm_by_polarisation": {"at 29° from c": 1.69, "at 23° from a": 1.85, "at 20° from b": 2.22}, "birefringence_at_long_wavelengths": 0.414, "birefringence_at_589_nm": 0.524, "abbe_number": 11, "onset_of_direct_absorption_at_1_per_μm_eV": 3.45, "onset_above_band_gap_eV": 0.0, "onset_of_direct_absorption_at_10_per_μm_eV": 3.45, "direct_absorption_at_589_nm_per_μm": 0, "efficiency_of_an_ideal_solar_cell_0.5_μm_thick_by_direct_absorption_percent": 1.4}, "ground_state": {"method": "r²SCAN+rVV10", "program": "dft", "energy_above_hull_meV_per_atom": 235, "magnetic_order": "none"}, "notes_on_the_results": {"notes": ["Every transition is moved up by 0.63 eV, which makes the least direct gap 3.45 eV, as in HSE06. That is also its band gap.", "The transition across r²SCAN+rVV10's least direct gap, at the zone-boundary point k = (0.5, 0.5, 0.5), is allowed: its Kane energy 2|p|²/m is 2.30 eV, as a mean over polarisations.", "Some polarisation reaches 1 per μm at 3.45 eV, and at 4.27 eV all of them do, a spread of 0.82 eV. The first polarisation lies at 20° from b and the last at 23° from a, 48° apart. In between, the strongest absorption falls back to 0.00 per μm, at 3.93 eV.", "Up to 10 eV, the mean ε₂, smoothed by 0.1 eV, has 5 peaks, of which the lowest in energy and the most prominent are 3.6 at 3.6 eV, 2.4 at 4.3 eV, 4.3 at 5.8 eV and 2.0 at 7.8 eV.", "The remaining notes are on the crystal's structure and ground state.", "Its volume ends 8% smaller than in the measured structure from which it began. The calculation leaves out thermal and zero-point expansion."]}, "run_times": {"this_property": ["HSE06 single point with band energies (60 atoms, 18 k-points, bands at 6 k-points): 21 s on 32 vCPUs (Intel Xeon).", "r²SCAN+rVV10 single point with independent-particle optics (60 atoms, 36 k-points, 235 bands, k·p interpolation between the k-points): 31 s on 16 vCPUs (AMD EPYC).", "r²SCAN+rVV10 single point with independent-particle optics (60 atoms, 36 k-points, 1 k-point for the optics, 84 empty bands): 19 s on 16 vCPUs (AMD EPYC).", "Together these used 25 vCPU-minutes."]}}